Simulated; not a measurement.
{"formula": "Sr3GeN3", "space_group": "R-3", "property": "Seebeck coefficient against doping and temperature", "of": {"carriers": "electrons"}, "method": {"name": "Boltzmann equation at a constant relaxation time, on r²SCAN's bands with spin–orbit coupling", "program": "The DFT code and BoltzTraP2 26.3.1", "known_error": "In our tests on 18 doped crystals with gaps under 1 eV in r²SCAN, it missed 76 measured coefficients by 24 μV/K in the median, and nine in ten by under 100."}, "notes": ["BoltzTraP2 interpolated the bands from 221 k-points that symmetry leaves distinct, and misses further points near the edges by about 1 meV.", "The undoped values hang on the gap, and the coefficient above all on the assumption that electrons and holes have the same relaxation time. At 300 K they hold only for a perfect crystal, since a real one's defects can outnumber so few carriers.", "Each mass is that of one parabolic band with as many electrons and the same conductivity or Seebeck coefficient. Those are of the electrons alone, and count the undoped crystal's own among them.", "The values without an axis are for grains of all orientations side by side.", "While one sign of carrier conducts, the coefficient depends on how the relaxation time changes with energy, and not on its length. The second set of values has scattering in proportion to the density of states, which in doped crystals missed measurements by more, nearly always falling short, and sometimes had the wrong sign.", "The highest power factor is sought among the dopings of 10¹⁷ to 10²¹ per cm³ that give the coefficient the carriers' own sign, and leave the Fermi level within 0.5 eV of the gap.", "Doping only moves the Fermi level in the static crystal's bands, which is crude at 10²¹ per cm³. Phonon drag and polarons are left out, and whether the crystal can be so doped or so heated isn't calculated."], "caution": "Some of these results are doubtful; see the notes after them.", "values": {"net_doping_per_cm3": [1e+18, 1e+19, 1e+20, 1e+21], "seebeck_coefficient_microvolt_per_K": {"300 K": [-494, -299, -122, -27], "600 K": [-127, -341, -193, -55], "900 K": [-54, -129, -224, -79]}, "seebeck_coefficient_with_scattering_by_density_of_states_microvolt_per_K": {"300 K": [-448, -255, -91, 3], "600 K": [-330, -324, -151, -1], "900 K": [-224, -242, -184, -16]}, "seebeck_coefficient_by_axis_microvolt_per_K": {"a": {"300 K": [-492, -296, -119, -22], "600 K": [-307, -358, -187, -43], "900 K": [-191, -233, -222, -62]}, "c": {"300 K": [-504, -310, -134, -38], "600 K": [181, -284, -213, -82], "900 K": [146, 57, -230, -113]}}, "conductivity_over_relaxation_time_1e18_per_ohm_m_s": {"300 K": [0.029, 0.29, 2.9, 24], "600 K": [0.12, 0.31, 2.8, 22], "900 K": [0.77, 0.84, 2.7, 20]}, "conductivity_over_relaxation_time_by_axis_1e18_per_ohm_m_s": {"a": {"300 K": [0.036, 0.36, 3.5, 25], "600 K": [0.12, 0.36, 3.3, 23], "900 K": [0.69, 0.81, 3.0, 20]}, "c": {"300 K": [0.017, 0.17, 1.8, 22], "600 K": [0.14, 0.22, 1.9, 21], "900 K": [0.94, 0.9, 2.1, 20]}}, "undoped_seebeck_coefficient_microvolt_per_K": {"300 K": -11, "600 K": -33, "900 K": -45}, "undoped_seebeck_coefficient_with_scattering_by_density_of_states_microvolt_per_K": {"300 K": -472, "600 K": -296, "900 K": -221}, "undoped_seebeck_coefficient_by_axis_microvolt_per_K": {"a": {"300 K": -437, "600 K": -252, "900 K": -185}, "c": {"300 K": 541, "600 K": 272, "900 K": 156}}, "undoped_conductivity_over_relaxation_time_1e18_per_ohm_m_s": {"300 K": 0.0007, "600 K": 0.12, "900 K": 0.77}, "undoped_conductivity_over_relaxation_time_by_axis_1e18_per_ohm_m_s": {"a": {"300 K": 0.00059, "600 K": 0.1, "900 K": 0.68}, "c": {"300 K": 0.00091, "600 K": 0.14, "900 K": 0.95}}, "undoped_carriers_of_each_sign_per_cm3": {"300 K": 1.3e+16, "600 K": 2.3e+18, "900 K": 1.7e+19}, "fermi_level_above_the_conduction_band_bottom_eV": {"300 K": [-0.08, -0.02, 0.07, 0.34], "600 K": [-0.17, -0.1, 0.04, 0.32], "900 K": [-0.16, -0.14, -0.01, 0.29]}, "conductivity_mass_in_electron_masses": {"300 K": [0.96, 0.96, 0.96, 1.2], "600 K": [0.98, 0.98, 1.0, 1.3], "900 K": [1.1, 1.1, 1.1, 1.4]}, "seebeck_mass_in_electron_masses": {"300 K": [1.0, 1.0, 0.99, 0.89], "600 K": [0.98, 0.98, 0.98, 0.94], "900 K": [0.97, 0.97, 0.96, 0.92]}, "highest_power_factor_over_relaxation_time_1e10_W_per_m_K2_s": {"300 K": 4.4, "600 K": 11, "900 K": 18}, "doping_at_that_power_factor_per_cm3": {"300 K": 8e+19, "600 K": 2e+20, "900 K": 3e+20}, "seebeck_coefficient_at_that_power_factor_microvolt_per_K": {"300 K": -135, "600 K": -145, "900 K": -152}, "gap_of_these_bands_eV": 0.43}, "structure": {"cell": {"a": 9.677, "c": 9.803}, "sites": [["Sr", "18f", 0.0504, 0.2801, 0.1723], ["Ge", "6c", 0, 0, 0.3698], ["N", "18f", 0.0408, 0.2051, 0.6927]], "relaxed_in": "r²SCAN", "starting_structure": "a calculated one from the Open Quantum Materials Database"}, "ground_state": {"method": "r²SCAN", "program": "dft", "energy_above_hull_meV_per_atom": 0, "magnetic_order": "none"}, "notes_on_the_results": {"notes": ["The undoped crystal's own electrons and holes change the coefficient by 10 μV/K or more up to 10¹⁹ per cm³ at 600 K and up to 10²⁰ at 900 K, and the second set's often at heavier doping and lower temperature too. Those values hang on the gap, and on giving electrons and holes the same relaxation time. r²SCAN usually makes a gap too narrow. HSE06 gives these bands a gap of 0.79 eV.", "The bands have a gap of 0.43 eV, against a gap of 0.43 eV without spin–orbit coupling.", "Within 0.3 eV of their bottom, the conduction bands have minima at Γ (one valley).", "The remaining notes are on the crystal's structure and ground state.", "In r²SCAN, a gap as narrow as this crystal's is often half the real one, or less."]}, "run_times": {"this_property": ["r²SCAN+SOC single point with band energies, 3 runs (14 atoms, 81 k-points): from 20 s (bands at 32 k-points) to 43 s (bands at 146 k-points) on 16 vCPUs, summing to 1.7 min.", "BoltzTraP2, band interpolation and Boltzmann transport (14 atoms, 5 bands, 221 irreducible k-points): 3 s on 4 vCPUs (AMD EPYC).", "BoltzTraP2, band interpolation and search for valleys (14 atoms, 5 bands, 221 irreducible k-points): 2 s on 4 vCPUs (AMD EPYC).", "Together these used 27 vCPU-minutes."]}}